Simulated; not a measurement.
{"material": "amorphous SiO₂/largely crystalline HfO₂ with an oxide layer of 75% Ta and 25% V", "family": "dipole layers between amorphous silica and largely crystalline hafnia", "design": {"dopant": "Ta", "codopant": "V", "share": 25}, "added_cations_1e14_per_cm2": {"Ta": 5.44, "V": 1.81}, "method": "Learned potentials made this structure. NEP89 quenched the two films, and PET-MAD relaxed them, and then, with every mass set to 25 u, melted the middle of the stack at 5000 K, held it at 3200 K for 4.5 ps, cooled it to 1400 K in 9 ps and then to 100 K, and relaxed it. r²SCAN at 500 eV (PAW, Γ point, dipole correction) then relaxed it for up to 12 steps, towards 0.12 eV/Å. Atoms tagged 0 stayed where the potentials put them, and those tagged 2 moved as one body. The undoped stacks' and crystalline oxides' values were calculated beforehand in the DFT code, with the same PAW files. A threshold shift is the vacuum step of a blank, which is the same stack with a layer of HfO₂, less this stack's.", "check_against_measurements": "This method missed its check: for six elements, differences between mean shifts were 0.32 V off, where 0.25 was allowed and predicting no change gives 0.44. That supports a large change's direction, and not its size. The other quantities are unchecked. No measured shift was compared for V.", "limits": "There is no silicon channel, gate metal or fixed charge, and the layer was put at the interface by hand. The potentials have no explicit long-range electrostatics. PET-MAD's energies favour large dipoles more than r²SCAN's do, so it probably exaggerates differences between layers. The slab's free faces can set its gap. The melt's height is fixed by an assumed volume for each oxide, which the added thickness mostly repeats.", "note": "This is one small glass. Its step scatters from glass to glass by 0.6 to 1.2 V, depending on the layer, so only the mean of many is a prediction. A state's shares are as the DFT code divides it among the atoms, and another division would give other shares.", "zero_of_the_shifts": "The blank only adds HfO₂ to HfO₂, which should shift nothing, yet its vacuum step lies 0.26 ± 0.05 V from that of the stack with no layer, for an unknown cause. So the zero of these shifts is unsure by about that much, and those from the blank were mostly more negative than the measured ones. This layer's mean shift is negative from the blank and positive from the stack with no layer, so the calculation doesn't show which way it moves a threshold.", "threshold_shift_of_all_cells_V": {"mean": -0.199, "standard_error": 0.051, "cells": 126, "mean_from_the_stack_with_no_layer": 0.058}, "r2SCAN": {"vacuum_step_hafnia_less_silica_eV": -1.843, "slab_gap_eV": 2.788, "highest_filled_state_shares": {"Si": 0.0, "O": 0.95, "Hf": 0.01, "Ta": 0.03, "V": 0.0}, "lowest_empty_state_shares": {"Si": 0.0, "O": 0.28, "Hf": 0.04, "Ta": 0.02, "V": 0.67}, "threshold_shift_V": -0.132, "largest_force_left_eV_per_angstrom": 0.082, "dopants": {"Ta": {"effective_coordination_number": 5.27, "oxygen_bond_angstrom": 1.967, "share_of_its_oxygens_on_Si": 0.03, "share_of_its_oxygens_on_Hf": 0.8}, "V": {"effective_coordination_number": 3.94, "oxygen_bond_angstrom": 1.73, "share_of_its_oxygens_on_Si": 0.0, "share_of_its_oxygens_on_Hf": 0.88}}, "Si_O_Si_bridges": 46, "oxygens_on_one_Si": 4, "O_O_bonds": 0}, "structure_from_the_learned_potentials": {"cell_angstrom": [10.5, 10.5, 30.0], "elements": "Si Si O O O Si O Si Si O O Si O O Si O O O O O O Si O O Si Si Si Si O O O Si O O O O Si O Si O O O O O Si O O O Si O O Si O Si O O Si O O O Si O Si O O O O O Si O Si O O O O Hf O Hf O Hf O O Hf O Hf Hf O O Hf O O O Hf O Hf O Hf O O O Hf O Hf O Hf Hf O Hf O O O O O O O O O O O O Hf O O O O Hf Hf O O Hf O O O Hf Hf Hf O Hf O O Hf O O O Ta O O Ta O O O V V O O Ta Ta O O O O O O O Ta O O Ta O O O O", "tags": "0110110001000111101101101011110110011101111111001001001110100000110001002121111122221222211212122111112211122121112121212212121212222122211122111111111111111111111111111111", "positions_angstrom": [[5.265, 9.789, 6.301], [7.55, 5.772, 9.309], [1.374, 6.063, 13.591], [4.364, 3.748, 6.706], [8.674, 5.401, 10.432], [2.609, 5.107, 14.013], [2.082, 4.79, 7.357], [4.171, 7.804, 8.314], [0.012, 1.104, 7.028], [5.101, 7.489, 12.173], [4.382, 6.175, 8.034], [0.307, 8.926, 6.036], [2.952, 1.602, 7.511], [9.958, 1.568, 13.167], [9.14, 8.407, 11.478], [8.028, 3.347, 13.245], [6.687, 5.413, 12.352], [5.263, 8.869, 7.679], [10.126, 3.624, 11.594], [9.363, 9.95, 11.881], [6.665, 4.502, 8.827], [3.872, 8.248, 11.458], [1.789, 2.929, 9.253], [0.81, 10.486, 6.14], [10.444, 0.079, 12.908], [8.231, 9.89, 6.273], [1.14, 6.752, 12.143], [6.514, 6.879, 11.704], [3.008, 4.439, 12.599], [1.425, 0.077, 12.269], [0.596, 0.721, 8.526], [6.77, 3.792, 12.386], [2.278, 3.976, 15.152], [3.448, 6.298, 5.665], [4.139, 8.991, 5.375], [7.722, 7.891, 12.064], [2.839, 0.461, 11.61], [6.886, 3.056, 10.916], [2.056, 1.378, 8.844], [3.905, 9.795, 11.929], [9.283, 8.241, 9.872], [2.449, 7.625, 11.842], [6.512, 6.754, 10.078], [5.36, 3.283, 13.014], [10.167, 4.765, 10.437], [3.35, 1.901, 12.087], [1.498, 8.148, 5.245], [10.365, 4.466, 8.833], [9.625, 3.126, 13.073], [6.758, 9.815, 5.615], [2.825, 8.132, 7.456], [5.836, 3.44, 9.731], [8.307, 6.558, 8.126], [2.994, 7.885, 5.848], [4.015, 8.123, 9.859], [2.748, 0.512, 9.986], [4.04, 3.351, 12.056], [8.932, 0.849, 6.665], [10.31, 7.636, 12.274], [9.318, 9.075, 5.347], [3.603, 5.219, 6.926], [0.397, 2.699, 6.918], [4.455, 2.186, 7.313], [5.073, 0.924, 6.476], [4.506, 3.881, 10.575], [0.859, 5.766, 10.881], [5.297, 2.321, 8.712], [10.45, 8.149, 7.455], [1.056, 3.74, 8.026], [8.0, 0.04, 15.607], [9.045, 8.014, 8.284], [8.076, 9.159, 7.706], [2.082, 5.722, 24.695], [2.062, 1.841, 20.919], [9.078, 5.722, 24.691], [9.34, 8.739, 19.135], [5.534, 9.86, 21.126], [3.834, 6.038, 20.69], [2.083, 7.167, 20.957], [7.32, 0.83, 20.607], [9.071, 2.913, 24.751], [2.077, 0.472, 24.701], [0.329, 1.764, 24.329], [0.333, 0.51, 22.745], [7.174, 4.387, 16.92], [9.085, 9.601, 23.231], [9.083, 0.473, 24.703], [0.328, 3.236, 22.943], [3.83, 7.012, 24.327], [3.852, 4.77, 19.083], [5.79, 6.998, 20.799], [5.58, 8.162, 24.754], [9.23, 3.465, 19.362], [5.576, 0.471, 24.687], [0.431, 3.469, 16.194], [7.338, 0.505, 22.745], [2.081, 4.349, 23.224], [9.722, 8.369, 16.926], [5.293, 3.518, 17.461], [8.987, 9.933, 20.879], [3.672, 4.545, 16.699], [10.42, 9.816, 14.361], [9.075, 4.347, 23.225], [7.316, 5.758, 22.745], [0.36, 6.135, 20.67], [3.842, 0.78, 20.655], [7.417, 7.902, 19.248], [5.573, 4.352, 23.228], [2.082, 2.914, 24.752], [8.882, 4.756, 20.985], [2.08, 8.164, 24.753], [0.326, 2.232, 19.124], [7.241, 2.515, 16.214], [8.833, 0.02, 17.955], [7.334, 8.482, 22.942], [9.009, 1.986, 20.823], [5.575, 5.72, 24.706], [9.118, 7.285, 20.932], [3.818, 0.503, 22.74], [0.548, 9.991, 19.234], [5.581, 9.593, 23.224], [5.573, 2.912, 24.752], [2.194, 4.645, 21.136], [3.831, 8.478, 22.934], [7.238, 2.367, 18.924], [3.825, 1.762, 24.321], [2.06, 3.368, 19.51], [3.827, 3.226, 22.926], [5.63, 1.952, 20.879], [7.329, 7.011, 24.329], [0.333, 8.482, 22.932], [0.334, 5.759, 22.74], [7.323, 3.232, 22.932], [0.266, 0.853, 20.638], [0.333, 7.016, 24.323], [2.082, 9.6, 23.226], [3.834, 5.755, 22.743], [5.56, 8.691, 19.406], [2.248, 9.814, 21.069], [3.294, 6.492, 17.126], [7.326, 1.766, 24.323], [9.085, 8.162, 24.755], [5.314, 8.212, 17.386], [0.431, 4.661, 19.37], [5.458, 3.397, 19.48], [2.212, 8.912, 17.536], [0.382, 5.638, 16.555], [7.545, 6.266, 20.443], [5.415, 0.389, 16.685], [10.475, 1.455, 16.234], [3.873, 2.297, 19.255], [4.562, 7.162, 16.231], [9.544, 6.541, 16.954], [6.994, 4.903, 19.011], [2.724, 0.74, 15.983], [3.641, 9.956, 16.713], [7.112, 0.903, 17.158], [5.434, 4.502, 21.064], [9.169, 3.759, 17.364], [6.59, 10.441, 18.932], [10.268, 3.804, 14.371], [3.934, 8.569, 15.339], [3.816, 10.105, 18.975], [0.548, 7.575, 19.174], [2.136, 8.674, 19.436], [2.093, 3.534, 17.485], [3.857, 5.756, 14.799], [9.758, 10.263, 16.099], [5.677, 5.736, 16.356], [9.064, 6.281, 18.584], [8.261, 5.95, 16.03], [3.818, 7.638, 19.424]]}, "structure_after_r2SCAN": {"cell_angstrom": [10.5, 10.5, 30.0], "elements": "Si Si O O O Si O Si Si O O Si O O Si O O O O O O Si O O Si Si Si Si O O O Si O O O O Si O Si O O O O O Si O O O Si O O Si O Si O O Si O O O Si O Si O O O O O Si O Si O O O O Hf O Hf O Hf O O Hf O Hf Hf O O Hf O O O Hf O Hf O Hf O O O Hf O Hf O Hf Hf O Hf O O O O O O O O O O O O Hf O O O O Hf Hf O O Hf O O O Hf Hf Hf O Hf O O Hf O O O Ta O O Ta O O O V V O O Ta Ta O O O O O O O Ta O O Ta O O O O", "tags": "0110110001000111101101101011110110011101111111001001001110100000110001002121111122221222211212122111112211122121112121212212121212222122211122111111111111111111111111111111", "positions_angstrom": [[5.265, 9.789, 6.301], [7.541, 5.779, 9.305], [1.382, 6.137, 13.546], [4.364, 3.748, 6.706], [8.661, 5.413, 10.429], [2.634, 5.211, 13.956], [2.082, 4.79, 7.357], [4.171, 7.804, 8.314], [0.012, 1.104, 7.028], [5.079, 7.508, 12.16], [4.382, 6.175, 8.034], [0.307, 8.926, 6.036], [2.952, 1.602, 7.511], [9.963, 1.639, 13.158], [9.117, 8.458, 11.469], [8.038, 3.402, 13.228], [6.68, 5.446, 12.338], [5.263, 8.869, 7.679], [10.138, 3.651, 11.569], [9.336, 10.003, 11.878], [6.665, 4.502, 8.827], [3.862, 8.286, 11.444], [1.788, 2.928, 9.251], [0.81, 10.486, 6.14], [10.434, 0.149, 12.877], [8.231, 9.89, 6.273], [1.116, 6.819, 12.104], [6.498, 6.91, 11.684], [3.043, 4.509, 12.568], [1.405, 0.132, 12.222], [0.596, 0.721, 8.526], [6.77, 3.824, 12.372], [2.314, 4.096, 15.105], [3.448, 6.298, 5.665], [4.139, 8.991, 5.375], [7.696, 7.934, 12.044], [2.841, 0.499, 11.605], [6.881, 3.064, 10.916], [2.056, 1.378, 8.844], [3.899, 9.827, 11.933], [9.274, 8.264, 9.87], [2.42, 7.69, 11.79], [6.502, 6.767, 10.063], [5.364, 3.315, 13.008], [10.159, 4.794, 10.421], [3.341, 1.939, 12.102], [1.498, 8.148, 5.245], [10.365, 4.466, 8.833], [9.634, 3.194, 13.051], [6.758, 9.815, 5.615], [2.825, 8.132, 7.456], [5.836, 3.442, 9.725], [8.307, 6.558, 8.126], [2.994, 7.885, 5.848], [4.021, 8.153, 9.85], [2.772, 0.536, 9.984], [4.046, 3.38, 12.048], [8.932, 0.849, 6.665], [10.283, 7.688, 12.271], [9.318, 9.075, 5.347], [3.603, 5.219, 6.926], [0.397, 2.699, 6.918], [4.455, 2.186, 7.313], [5.073, 0.924, 6.476], [4.508, 3.891, 10.564], [0.829, 5.823, 10.857], [5.297, 2.321, 8.712], [10.45, 8.149, 7.455], [1.056, 3.74, 8.026], [8.024, 0.276, 15.541], [9.045, 8.014, 8.284], [8.076, 9.159, 7.706], [2.115, 6.045, 24.613], [2.086, 2.126, 20.845], [9.11, 6.045, 24.61], [9.369, 8.994, 19.046], [5.565, 10.157, 21.037], [3.878, 6.331, 20.603], [2.119, 7.473, 20.875], [7.351, 1.122, 20.521], [9.104, 3.235, 24.669], [2.109, 0.794, 24.619], [0.362, 2.086, 24.247], [0.366, 0.833, 22.663], [7.222, 4.654, 16.833], [9.117, 9.924, 23.15], [9.115, 0.796, 24.621], [0.361, 3.559, 22.861], [3.863, 7.334, 24.245], [3.895, 5.044, 19.019], [5.828, 7.314, 20.72], [5.612, 8.484, 24.672], [9.26, 3.751, 19.299], [5.608, 0.794, 24.606], [0.466, 3.667, 16.14], [7.37, 0.827, 22.663], [2.113, 4.672, 23.142], [9.759, 8.604, 16.866], [5.338, 3.799, 17.39], [9.011, 10.227, 20.802], [3.706, 4.781, 16.622], [10.434, 9.912, 14.342], [9.108, 4.67, 23.143], [7.348, 6.081, 22.663], [0.4, 6.429, 20.585], [3.876, 1.061, 20.565], [7.448, 8.183, 19.138], [5.606, 4.674, 23.146], [2.115, 3.236, 24.67], [8.912, 5.061, 20.907], [2.113, 8.487, 24.671], [0.354, 2.513, 19.044], [7.274, 2.777, 16.151], [8.849, 0.268, 17.883], [7.367, 8.805, 22.86], [9.038, 2.281, 20.754], [5.608, 6.042, 24.624], [9.152, 7.578, 20.822], [3.85, 0.825, 22.658], [0.574, 10.255, 19.162], [5.613, 9.916, 23.142], [5.605, 3.235, 24.67], [2.233, 4.958, 21.056], [3.864, 8.801, 22.852], [7.261, 2.668, 18.869], [3.858, 2.085, 24.239], [2.092, 3.65, 19.455], [3.86, 3.549, 22.844], [5.662, 2.249, 20.818], [7.362, 7.334, 24.247], [0.366, 8.805, 22.85], [0.367, 6.082, 22.658], [7.355, 3.555, 22.851], [0.287, 1.134, 20.546], [0.365, 7.338, 24.241], [2.114, 9.922, 23.144], [3.867, 6.078, 22.661], [5.587, 8.983, 19.307], [2.291, 10.109, 20.984], [3.343, 6.744, 17.055], [7.358, 2.088, 24.241], [9.118, 8.484, 24.673], [5.35, 8.471, 17.297], [0.459, 4.937, 19.312], [5.495, 3.676, 19.414], [2.249, 9.165, 17.45], [0.454, 5.862, 16.462], [7.569, 6.559, 20.343], [5.42, 0.651, 16.58], [10.518, 1.67, 16.175], [3.908, 2.574, 19.188], [4.607, 7.396, 16.155], [9.615, 6.769, 16.846], [7.031, 5.197, 18.928], [2.733, 0.905, 15.797], [3.666, 10.178, 16.585], [7.124, 1.147, 17.055], [5.486, 4.817, 20.985], [9.203, 4.024, 17.302], [6.604, 10.742, 18.846], [10.284, 3.925, 14.319], [3.978, 8.781, 15.232], [3.846, 10.378, 18.88], [0.588, 7.836, 19.077], [2.169, 8.951, 19.356], [2.13, 3.803, 17.442], [3.857, 5.911, 14.749], [9.785, 10.482, 16.042], [5.742, 6.013, 16.24], [9.099, 6.54, 18.469], [8.338, 6.182, 15.911], [3.857, 7.912, 19.336]]}, "run_times": ["melt and quench of 2 cells with the learned potential PET-MAD, 64 runs (172 atoms): 2,149 to 5,078 s each on 4 vCPUs (AMD EPYC, Intel Xeon).", "r²SCAN relaxation, 128 runs (172 atoms): 144 to 738 s each on 16 vCPUs (AMD EPYC, Intel Xeon).", "HSE06 single point, 4 runs (172 atoms): 580 to 1,245 s each on 16 vCPUs (AMD EPYC, Intel Xeon)."]}